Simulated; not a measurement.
{"formula": "La3Pd2Sn4", "space_group": "C2/m", "property": "plasma frequency and Fermi velocity", "method": {"name": "r²SCAN", "program": "The DFT code and BoltzTraP2 26.3.1", "known_error": "In our tests on 28 metals, its plasma frequencies missed the measured ones by 13% in the median and were mostly too high, most of all in the magnets Fe and FeSn, at 1.7 and 2.6 times the measured."}, "notes": ["BoltzTraP2 interpolated the bands from 262 irreducible k-points. The sums over the Fermi surface are at 300 K, without spin–orbit coupling. The plasma frequency is Drude's, unscreened. All electrons are taken to have one mean free path λ, which isn't calculated. Correlations that make electrons heavier are left out."], "structure": {"cell": {"a": 11.685, "b": 4.714, "c": 9.049, "beta": 105.65}, "sites": [["La", "2a", 0, 0, 0], ["La", "4i", 0.3701, 0, 0.3112], ["Pd", "4i", 0.3062, 0, 0.6277], ["Sn", "4i", 0.0863, 0, 0.3974], ["Sn", "4i", 0.2919, 0, 0.9248]], "relaxed_in": "r²SCAN", "starting_structure": "a calculated one from the Alexandria database"}, "values": {"plasma_frequency_eV": 2.48, "rms_fermi_velocity_1e5_m_per_s": 3.61, "resistivity_times_mean_free_path_1e-16_ohm_m2": 31.4, "lowest_plasma_frequency_eV": 1.6, "highest_plasma_frequency_eV": 3.0, "resistivity_times_mean_free_path_along_best_axis_1e-16_ohm_m2": 23.8, "resistivity_times_mean_free_path_along_worst_axis_1e-16_ohm_m2": 64.6}, "ground_state": {"method": "r²SCAN", "program": "dft", "energy_above_hull_meV_per_atom": 15, "magnetic_order": "none"}, "notes_on_the_results": {"notes": ["The plasma frequency is 3.00 eV along b, 2.62 at 10° from a and 1.60 at 10° from the normal to the ab plane, with a root mean square of 2.48. On their own k-mesh, these sums have 0.48 states per eV and atom at the Fermi level.", "The resistivity times λ is 23.8 × 10⁻¹⁶ Ω m² along b, 26.3 at 8° from a and 64.6 at 8° from the normal to the ab plane, with a harmonic mean of 31.4."]}, "run_times": {"this_property": ["r²SCAN single point with band energies, 3 runs (9 atoms, 200 k-points): from 12 s (bands at 104 k-points) to 26 s (bands at 320 k-points) on 16 vCPUs, summing to 57 s.", "BoltzTraP2, band interpolation and Boltzmann transport, 2 runs (9 atoms, 6 bands): 3 s (104 irreducible k-points) and 3 s (262 irreducible k-points) on 4 vCPUs (AMD EPYC).", "Together these used 16 vCPU-minutes."]}}